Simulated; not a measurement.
{"formula": "Zn3MnTe4", "space_group": "P-43m", "property": "band gap", "method": {"name": "HSE06, without phonons or spin–orbit coupling, but for the values that name the coupling", "program": "dft", "known_error": "In our tests on eight chalcogenides of divalent manganese, HSE06 missed the measured gap by 0.3 eV on average, and was about 1 eV too narrow in the one oxide."}, "notes": ["Whether the gap is direct is judged in the zone of the magnetic cell, which is twice as large as the crystal's primitive cell and folds its bands.", "That is with the moments along c, and is only an estimate, since a magnet's band edges may be other states in the two methods.", "The remaining notes are on the crystal's structure and ground state.", "r²SCAN+rVV10 can choose the wrong magnetic order, or give one to a crystal that really has none."], "structure": {"cell": {"a": 6.137}, "sites": [["Zn", "3c", 0, 0.5, 0.5], ["Mn", "1a", 0, 0, 0], ["Te", "4e", 0.2541, 0.2541, 0.2541]], "relaxed_in": "r²SCAN+rVV10", "starting_structure": "a calculated one, made by putting other elements into a structure from the Materials Project or the Crystallography Open Database and relaxing it with the learned potential PET-OMat"}, "values": {"band_gap_eV": 2.34, "gap_type": "direct", "least_direct_gap_eV": 2.34, "band_gap_with_spin_orbit_eV": 2.15}, "ground_state": {"method": "r²SCAN+rVV10", "program": "dft", "energy_above_hull_meV_per_atom": 18, "band_gap_eV": 1.74, "band_gap_with_spin_orbit_eV": 1.55, "magnetic_order": "antiferromagnetic"}, "notes_on_the_results": {"notes": ["The gap with spin–orbit coupling is HSE06's, less the 0.19 eV that the coupling takes from the gap in r²SCAN+rVV10 on this structure."]}, "run_times": {"this_property": ["HSE06 single point (16 atoms, 16 k-points, spin-polarised): 38 s on 16 vCPUs (AMD EPYC)."]}}